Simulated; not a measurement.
{"formula": "Ca2AgRuO6", "space_group": "R3", "property": "magnetic ground state among collinear orders", "method": {"name": "r²SCAN", "program": "dft", "known_error": "On insulators without a U in our tests, it told rightly whether a magnet has a net moment or is an antiferromagnet in 124 of 135, missed measured ordered moments by 0.4 μB on average, and gave an order to 9 of 22 that really have none. Its competing phases and elements may have used any of our builds. Put on one zero, their energies agreed within 0.13 meV per atom in nine of ten, but about one magnetic run in fifty ended in another state."}, "notes": ["The moments are spins alone, and a site's is that within a sphere whose radius is about 0.4 of its atom's shortest bond. That holds only a third to three quarters of a 4d or 5d ion's spin.", "A label such as O1 counts that element's sites, in the structure's order."], "caution": "Some of these results are doubtful; see the notes after them.", "structure": {"cell": {"a": 5.604, "c": 13.826}, "sites": [["Ag", "3a", 0, 0, 0], ["Ca", "3a", 0, 0, 0.2308], ["Ca", "3a", 0, 0, 0.7328], ["Ru", "3a", 0, 0, 0.5077], ["O", "9b", 0.0356, 0.7497, 0.6], ["O", "9b", 0.0769, 0.3458, 0.1086]], "relaxed_in": "r²SCAN", "starting_structure": "a calculated one from the Alexandria database"}, "values": {"magnetic_order": "ferrimagnetic", "kind_of_order_is_decided_in_this_method": true, "net_moment_μB_per_formula_unit": 1.0, "magnetisation_T": 0.093, "site_moments_μB": {"Ag": -0.43, "Ru": 1.1, "O1": -0.12, "O2": 0.07}, "list_of_orders": [{"order": "the ground state's order (spins opposed in all of the Ag–Ru pairs at 3.91 Å, all at 4.03 Å, none of the Ru–Ru pairs at 5.60 Å and none at 5.63 Å)", "energy_meV_per_magnetic_atom": 0}, {"order": "spins opposed in all of the Ag–Ru pairs at 3.91 Å, none at 4.03 Å, none of the Ru–Ru pairs at 5.60 Å and all at 5.63 Å (0.3 μB on Ag)", "energy_meV_per_magnetic_atom": 140}, {"order": "spins opposed in 2/3 of the Ru–Ru pairs at 5.60 Å and 2/3 at 5.63 Å (no moment on Ag)", "energy_meV_per_magnetic_atom": 155}]}, "ground_state": {"method": "r²SCAN", "program": "dft", "energy_above_hull_meV_per_atom": 80}, "notes_on_the_results": {"notes": ["By their coarse meshes of k-points, the list's energies can be several meV off.", "The pairs that O bridges at over 140° are Ag–O–Ru at 3.91 Å (143°) and 4.03 Å (148°), all opposed.", "This is the lowest state found from nine collinear starts. The list's distances and energies, per Ru, are from rougher runs with fewer k-points, on the structure relaxed from parallel spins. Some spins of a parallel start turned over by themselves, so there is no relaxed parallel state to compare with. The list leaves out further states, from +196 up.", "Without a U, the gap in r²SCAN of a compound with moments on an open d shell can be several times too narrow.", "The ground state leaves out spin–orbit coupling, which is strong on Ru, and can change or remove the moments, and with them the order and any gap."]}}